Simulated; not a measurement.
{"formula": "RbLiPuS3", "space_group": "Cmcm", "property": "refractive index and optical absorption", "method": {"name": "r²SCAN+rVV10 by independent particles, moved to HSE06's gap, without excitons, local fields, phonons or spin–orbit coupling", "program": "dft", "known_error": "We have no test on magnets, and in our tests on 54 other crystals with direct gaps over 1.2 eV, it missed the refractive index measured below the gap by 3% on average."}, "notes": ["Spin–orbit coupling, which is left out, splits a partly filled f shell, and may change the gap and this spectrum markedly.", "The onsets share the error of HSE06's gap. We have no test on such magnets, and in our tests on four magnetic dioxides of actinides HSE06 missed the measured gap by 0.3 eV on average.", "The remaining notes are on the crystal's structure and ground state.", "A partly filled 5f shell has several states in r²SCAN, and a calculation can end in one that is up to 0.1 eV per atom above the lowest, with another gap and another ranking of the magnetic orders.", "r²SCAN puts the filled 5f levels of plutonium too high and the empty ones too low, so the real gap may be much wider than r²SCAN's.", "r²SCAN+rVV10 can choose the wrong magnetic order, or give one to a crystal that really has none."], "caution": "Some of these results are doubtful; see the notes after them.", "values": {"refractive_index_at_long_wavelengths": 2.36, "electronic_permittivity": 5.55, "refractive_index_at_589_nm": 2.97, "refractive_index_at_589_nm_by_polarisation": {"along a": 3.34, "along b": 2.22, "along c": 3.22}, "birefringence_at_long_wavelengths": 0.427, "birefringence_at_589_nm": 1.12, "abbe_number": null, "onset_of_direct_absorption_at_1_per_μm_eV": 2.17, "onset_above_band_gap_eV": 0.6, "onset_of_direct_absorption_at_10_per_μm_eV": 2.24, "direct_absorption_at_589_nm_per_μm": 0.16, "efficiency_of_an_ideal_solar_cell_0.5_μm_thick_by_direct_absorption_percent": 13.5}, "structure": {"cell": {"a": 4.086, "b": 13.991, "c": 10.459}, "sites": [["Rb", "4c", 0, 0.2605, 0.25], ["Li", "4c", 0, 0.5396, 0.25], ["Pu", "4a", 0, 0, 0], ["S", "4c", 0, 0.9489, 0.25], ["S", "8f", 0, 0.3799, 0.5498]], "relaxed_in": "r²SCAN+rVV10", "starting_structure": "a calculated one from the Open Quantum Materials Database"}, "ground_state": {"method": "r²SCAN+rVV10", "program": "dft", "energy_above_hull_meV_per_atom": 0, "magnetic_order": "ferromagnetic", "kind_of_order_is_decided_in_this_method": false}, "notes_on_the_results": {"notes": ["Every transition is moved up by 1.20 eV, which makes the least direct gap 1.85 eV, as in HSE06. The band gap in HSE06 is 1.57 eV, and without phonons nothing is absorbed between the two.", "The transition across r²SCAN+rVV10's least direct gap, at Γ, is forbidden or nearly so: its Kane energy 2|p|²/m is under 0.01 eV. The first transition at that point whose mean Kane energy is 1 eV or more lies 2.39 eV higher.", "Direct absorption that is under 1 per μm, but can still matter in a thick piece, begins at the least direct gap of 1.85 eV.", "Some polarisation reaches 1 per μm at 2.16 eV, and at 2.30 eV all of them do, a spread of 0.14 eV. By axis, it is first reached at 2.16 eV along a, 2.30 eV along b and 2.17 eV along c.", "Up to 9 eV, the mean ε₂, smoothed by 0.1 eV, has peaks of 5.6 at 2.4 eV, 2.6 at 3.5 eV, 4.9 at 5.4 eV and 4.2 at 7.3 eV.", "Light of 589 nm lies above the direct gap, so the index there is the real part of a complex one, which we haven't tested and which can change fast with the wavelength. The mean index doesn't rise from 656 nm to 486, where it is 2.68 and 2.23, so it has no Abbe number.", "Sunlight (AM1.5G) offers 26.6 mA/cm² above the band gap of 1.57 eV, of which a film 500 nm thick on a mirror, with no reflection at its front, absorbs 11.8 by direct transitions. With only the radiative loss of a perfect absorber with that gap, a film's efficiency would be 13.5%. That is as uncertain as the absorption near the edge.", "The shift exceeds the gap that it corrects, so the strength of the absorption near the edge is uncertain. Where that absorption is strong, the index is uncertain too, even at long wavelengths. In a magnet one shift for all transitions is crude, and those within an ion's own shell, which colour many such crystals, are missing. With Pu, spin–orbit coupling could lower the edge by anything from almost nothing to about 1.2 eV, and no value from this spectrum is corrected for that. If p, d or f levels of Pu form a band edge, spin–orbit coupling mixes them, which can brighten a weak or forbidden transition, though not one that parity forbids, and can shrink the spread between polarisations. r²SCAN+rVV10 misplaces the f levels of Pu, so the transitions from or to them are unreliable.", "The remaining notes are on the crystal's structure and ground state.", "The ground state's moments on plutonium are the spins alone, without the orbital moments that spin–orbit coupling brings. The real moments on plutonium, and their order, may be quite different, or they may vanish.", "The magnetic order is undecided, since the lowest states are too close to rank with confidence."]}, "run_times": {"this_property": ["HSE06 single point with band energies, 3 runs (12 atoms, 24 k-points, spin-polarised): from 2.8 min to 10 min (both of those: bands at 4 k-points) on 16 vCPUs, summing to 16 min.", "PBEsol+U single point, 2 runs (12 atoms, 12 k-points, spin-polarised): 9 to 19 s each on 4 vCPUs.", "PBEsol+U search for the lowest filling of the orbitals (12 atoms, 12 k-points, spin-polarised, light settings): 4.9 min on 4 vCPUs (Intel Xeon).", "r²SCAN+rVV10 single point with independent-particle optics, 2 runs (12 atoms, 144 k-points, spin-polarised): 31 s (1 k-point for the optics, 43 empty bands) and 6.0 min (79 empty bands, k·p interpolation between the k-points) on 16 vCPUs.", "Together these used 6.4 vCPU-hours."]}}